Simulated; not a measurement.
{"formula": "ScPt12Sn3", "space_group": "P4/mmm", "property": "Mössbauer parameters", "of": {"nucleus": "119Sn"}, "method": {"name": "r²SCAN", "program": "dft", "known_error": "In our tests its isomer shifts missed 27 measured ones by 0.12 mm/s on average, and its splittings were typically a quarter off, and too large for tin(II)."}, "notes": ["The parameters are for atoms at rest. Velocities are for the γ ray of 23.87 keV. The splitting has the sign of eQVzz, for the excited level's tabulated quadrupole moment Q of −132 mb (Stone, IAEA, INDC(NDS)-0833, 2021). A site's number counts its element's sites in the structure's order.", "The isomer shift is against CaSnO₃ or SnO₂, from the density at the nucleus by a straight line that is fitted to the measured shifts of 27 sites. How well it ranks similar crystals hasn't been tested.", "Spin–orbit coupling is left out, which can move the gradients at and beside Pt and Sn. In our tests it moved some heavy elements' by next to nothing, and Bi's in Bi₂Se₃ by over half."], "values": {"sites": {"Sn1": {"isomer_shift_mm_per_s": 1.42, "quadrupole_splitting_mm_per_s": -0.04, "Vzz_1e21_V_per_m2": 0.54, "asymmetry": 0, "Vzz_axis": "along c"}, "Sn2": {"isomer_shift_mm_per_s": 1.44, "quadrupole_splitting_mm_per_s": -0.06, "Vzz_1e21_V_per_m2": 0.74, "asymmetry": 0, "Vzz_axis": "along c"}}, "mean_isomer_shift_mm_per_s": 1.43}, "structure": {"cell": {"a": 4.01, "c": 16.08}, "sites": [["Sc", "1a", 0, 0, 0], ["Pt", "1c", 0.5, 0.5, 0], ["Pt", "1d", 0.5, 0.5, 0.5], ["Pt", "2h", 0.5, 0.5, 0.2496], ["Pt", "4i", 0, 0.5, 0.1221], ["Pt", "4i", 0, 0.5, 0.3744], ["Sn", "1b", 0, 0, 0.5], ["Sn", "2g", 0, 0, 0.2468]], "relaxed_in": "r²SCAN", "starting_structure": "a guess, made by putting other elements into another crystal's structure, and relaxing or resizing it with learned potentials"}, "ground_state": {"method": "r²SCAN", "program": "dft", "energy_above_hull_meV_per_atom": 0, "magnetic_order": "none"}, "notes_on_the_results": {"notes": ["By Löwdin's projections, Sn1's valence shell holds 1.45 s and 2.56 p electrons, of which the p orbital along the axis of Vzz holds 0.85 electrons, and the two across it 0.86 each on average; Sn2's valence shell holds 1.46 s and 2.59 p electrons, of which the p orbital along the axis of Vzz holds 0.87 electrons, and the two across it 0.86 each on average. These counts move charge from anions to cations, so they compare only between sites with like neighbours, and to about 0.03 electron. In our tests an imbalance of under 0.2 electron followed the gradient poorly. In a few test crystals an s electron was worth about +3.6 mm/s of shift, and a p electron −0.4."]}, "run_times": {"this_property": ["r²SCAN single point with electric field gradients (16 atoms, 726 k-points): 14 s on 16 vCPUs (AMD EPYC).", "r²SCAN single point with electric field gradients (16 atoms, 324 k-points): 60 s on 4 vCPUs (Intel Xeon).", "r²SCAN single point (16 atoms, 864 k-points): 26 s on 16 vCPUs (AMD EPYC).", "Together these used 15 vCPU-minutes."]}}